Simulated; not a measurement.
{"property": "formation energy and charge levels of a defect in a 2D semiconductor or insulator", "host": "monolayer antimonene (buckled honeycomb)", "formula": "Sb", "defect": "a vacancy on a site of Sb", "symbol": "v_Sb", "series": ["Atoms on a site of Sb, in monolayer antimonene, with what is put in changing", "Monolayers with a vacancy on the site of an atom, with the host changing"], "method": "Plane-wave PAW DFT in our DFT code, on a free-standing monolayer that repeats only in its plane, with no symmetry and no vibrations. r²SCAN+rVV10 made 92 rough relaxations in a cell of 24 sites at one k-point, from different sites, remade bonds, random moves and net spins, and from the lowest neutral shapes among 120 relaxations in the learned potential PET-MAD and in another. r²SCAN+rVV10 relaxed the lowest few at each charge in the main cell of 72 sites at Γ, and HSE06, which has no dispersion here, relaxed the lowest few of those, and each charge's shape at the next. r²SCAN+rVV10 also tried HSE06's lowest. rev-vdW-DF2 relaxed only r²SCAN+rVV10's lowest, or failing that HSE06's. Each of these three functionals has its own lattice, which is held. Forces were brought under 0.025 eV/Å. The charges from −2 to +2 were tried. The screened hybrid is a single point on HSE06's structure. It is r²SCAN with a share of exact exchange that follows the sheet's calculated screening, from 7% at short range to 100% at long range. Spin–orbit coupling is only in the values that name it, which are single points with any moment along the normal. Each listed charge's lowest state in the main cell was tested by our DFT code's search for lower electronic states. A charged cell is corrected to a lone defect by our own form of the dielectric-slab correction (after Komsa and others, Phys. Rev. X 4, 031044), with r²SCAN+rVV10's static polarisabilities and the far atoms' potentials.", "lab_check_and_known_error": "This kind missed its lab check for levels, sites and ionisation energies, and passed it for the type of doping. The levels were measured by tunnelling in Mo and W dichalcogenides on substrates, while these sheets are free, and are themselves uncertain by 0.1 to 0.35 eV. With spin–orbit shifts added, HSE06's one-electron levels missed 21 measured depths by 0.30 eV on average (14% of the gap, against a mark of 10%), mostly by being shallower, and ordered 87% of clearly different pairs rightly. Its charge transition levels missed 12 by 0.29 eV (15%), the screened hybrid's by 0.27 (14%), and both ordered only 55% rightly. HSE06 had the measured type of doping in 24 of 26 cases, and the site, shape or spin in 10 of 14, some of them measured on thicker crystals, and two hosts' ionisation energies missed by 3% on average. Before doubtful measurements were set aside those were 25 of 29, 10 of 15 and, for three hosts, 6%. No formation energy was checked against a measurement. In r²SCAN+rVV10, and mostly in Mo and W dichalcogenides, a cell about twice as large moved formation energies and levels by 0.02 eV on average (under 1% of the mean energy or gap), though a shallow carrier's can move by 0.2. In that functional VASP repeated 49 formation energies to 0.02 eV on average (0.7% of their mean size), and 99 levels to under 0.01 eV (0.3% of the gap). In 59 cases from across this kind, a search with three times the starts found an HSE06 state that was over 0.1 eV lower (4% of a typical gap) at 10 of 195 charges, by up to 0.85 eV, though at none in a Mo or W dichalcogenide.", "definitions": "A defect counts as named while its guests stay near their sites and no other atom leaves its own by most of a bond. Other defects of the same atoms, such as swaps, weren't searched in full. Charge transition levels are thermodynamic, between the lowest shapes and spins found at each charge, and include the weakly screened energy of charging a sheet in vacuum. Of the band gaps, only the screened hybrid's and G₀W₀'s have that energy too, so a level just beyond another method's edge (a negative depth) can be inside a free sheet's gap. The screened hybrid's depths can be a few tenths of an eV too large, as its gap is mostly wider than G₀W₀'s and lacks spin–orbit coupling. A substrate or a dielectric would narrow the gap, and make donors and acceptors shallower. A carrier spreads over the cell if its mean weight on the outer half of the atoms is over 60% of that on all. A charge that is only such a carrier isn't counted, and a method that doesn't hold a charge has no value for its levels. A defect that is positive at mid-gap acts as a donor, and one that is negative as an acceptor, while a neutral one may still be a deep trap. There two charges are given where a level lies within 0.1 eV, and a neutral defect's spread carrier counts as given up. The screening length is 2π times the in-plane polarisability. One-electron levels are Kohn–Sham eigenvalues above that method's valence band, aligned by the far atoms with no charge correction. They're among the ten bands on either side of the last filled one, less those that spread over the cell. Without spin or spin–orbit coupling each holds two electrons. HSE06's solid reservoirs have r²SCAN+rVV10's cells, which are scaled to its own minimum unless they hold layers, chains or molecules. In a limit that is rich in one of the host's elements, the monolayer sets the other's, and no further compound is considered. A method in which the monolayer is unstable against its elements has no such limits. Heights count from the bent sheet, and nearest atoms are in Å from the defect's middle, with z along the normal. Moments are Hirshfeld's. A small v is a vacancy.", "notes": ["v_Sb(-1) is counted, in r²SCAN+rVV10 and the runs that start from it, with a net spin of 0 μB and another shape. There: A site of Sb is empty, and around it Sb–Sb is 3.08, 3.24 and 4.03 Å, against 4.07 Å in the perfect sheet. Of the host's atoms, these have drawn together: Sb–Sb from 4.07 to 3.08 Å. The sheet bends by 0.2 Å across the cell.", "v_Sb(-1) has another spin within 0.05 eV in HSE06, so its spin is undecided.", "At the charge +2, r²SCAN+rVV10 didn't hold a further hole at the defect.", "In r²SCAN+rVV10 the level to the charge -2 lies well inside the conduction band, and isn't listed.", "In HSE06 the charge +1 is stable over less than 0.15 eV, which is within the method's error."], "host_values": {"lattice_constants_Å": {"HSE06": [4.08], "r²SCAN+rVV10": [4.071], "rev-vdW-DF2": [4.098]}, "bonds_in_HSE06_Å": {"Sb–Sb": [2.85]}, "band_gap_eV": {"HSE06": 1.8, "screened hybrid": 2.53, "r²SCAN+rVV10": 1.5, "rev-vdW-DF2": 1.22, "r²SCAN+rVV10 with spin–orbit coupling": 1.23, "G₀W₀ from r²SCAN, on HSE06's structure": 2.48}, "valence_band_from_the_vacuum_eV": {"HSE06": -5.24, "screened hybrid": -5.63, "r²SCAN+rVV10": -5.07, "rev-vdW-DF2": -4.96, "r²SCAN+rVV10 with spin–orbit coupling": -4.8}, "static_screening_length_in_r²SCAN+rVV10_Å": 31.1}, "formation_energy_when_neutral_eV": {"caution": "Some of these results are doubtful; see the notes after them.", "from solid Sb (R-3m)": {"HSE06": 1.76, "r²SCAN+rVV10": 1.59, "rev-vdW-DF2": 1.43}, "with Sb from the monolayer itself": {"HSE06": 1.82, "r²SCAN+rVV10": 1.78, "rev-vdW-DF2": 1.62}, "notes_on_the_results": {"caution": ["The defect overlaps its images, so this value depends on the cell's size. In r²SCAN+rVV10 it moves by +0.15 eV from Γ to the zone's boundary."]}}, "charge_with_the_Fermi_level_at_mid_gap": {"HSE06": "0", "screened hybrid": "0", "r²SCAN+rVV10": "0", "rev-vdW-DF2": "0"}, "charges_stable_within_the_gap": {"HSE06": [1, 0, -1], "screened hybrid": [1, 0, -1]}, "charge_transition_levels": [{"transition": "(+1/0)", "caution": "Some of these results are doubtful; see the notes after them.", "from_the_vacuum_eV": {"HSE06": -5.18, "screened hybrid": -5.27, "r²SCAN+rVV10": -5.1, "rev-vdW-DF2": -4.94, "r²SCAN+rVV10 with spin–orbit coupling": -5.01}, "above_the_valence_band_eV": {"HSE06": 0.06, "screened hybrid": 0.36, "r²SCAN+rVV10": -0.03, "rev-vdW-DF2": 0.02, "r²SCAN+rVV10 with spin–orbit coupling": -0.21}, "below_the_conduction_band_eV": {"HSE06": 1.74, "screened hybrid": 2.17, "r²SCAN+rVV10": 1.53, "rev-vdW-DF2": 1.2, "r²SCAN+rVV10 with spin–orbit coupling": 1.44}, "notes_on_the_results": {"caution": ["The defect overlaps its images, so this value depends on the cell's size. In r²SCAN+rVV10 it moves by -0.23 eV from Γ to the zone's boundary."]}}, {"transition": "(0/-1)", "caution": "Some of these results are doubtful; see the notes after them.", "from_the_vacuum_eV": {"HSE06": -3.77, "screened hybrid": -3.84, "r²SCAN+rVV10": -3.77, "rev-vdW-DF2": -3.83, "r²SCAN+rVV10 with spin–orbit coupling": -3.76}, "above_the_valence_band_eV": {"HSE06": 1.47, "screened hybrid": 1.79, "r²SCAN+rVV10": 1.3, "rev-vdW-DF2": 1.12, "r²SCAN+rVV10 with spin–orbit coupling": 1.04}, "below_the_conduction_band_eV": {"HSE06": 0.33, "screened hybrid": 0.74, "r²SCAN+rVV10": 0.2, "rev-vdW-DF2": 0.1, "r²SCAN+rVV10 with spin–orbit coupling": 0.19}, "notes_on_the_results": {"caution": ["At the charge -1, r²SCAN+rVV10 has another shape or spin than HSE06, and rev-vdW-DF2 starts from that."]}}], "agreement_of_the_methods": "HSE06, r²SCAN+rVV10 and rev-vdW-DF2 agree on the sign of the formation energy from the elements, and span 0.33 eV, or 19% of the largest. HSE06, screened hybrid, r²SCAN+rVV10 and rev-vdW-DF2 agree on its charge at mid-gap. From the vacuum, the 4 functionals' (+1/0) levels span 0.33 eV, or 18% of HSE06's gap. From the vacuum, the 4 functionals' (0/-1) levels span 0.07 eV, or 4% of HSE06's gap.", "states": [{"charge": 1, "method": "HSE06", "net_spin_μB": 0, "structure": "A site of Sb is empty, and around it Sb–Sb is 3.43 (×2) and 3.47 Å, against 4.08 Å in the perfect sheet.", "one_electron_levels_in_the_gap_eV": {"HSE06": ["0.82: empty", "0.85: empty"], "r²SCAN+rVV10 with spin–orbit coupling": ["0.37 (×2): empty", "0.47 (×2): empty"]}, "charge_correction_eV": 0.57, "nearest_atoms": ["Sb -1.70 0.98 0.76", "Sb -0.01 -2.00 0.75", "Sb 1.73 1.00 0.75", "Sb 3.90 -0.02 -0.82", "Sb -3.91 -0.02 -0.81", "Sb -1.94 3.39 -0.81", "Sb 1.97 -3.37 -0.82", "Sb 1.94 3.40 -0.83", "Sb -1.98 -3.38 -0.83"]}, {"charge": 0, "method": "HSE06", "net_spin_μB": 1, "structure": "A site of Sb is empty, and around it Sb–Sb is 3.09 and 3.98 (×2) Å, against 4.08 Å in the perfect sheet. Of the host's atoms, these have drawn together: Sb–Sb from 4.08 to 3.09 Å.", "largest_moments_μB": ["Sb 0.65", "Sb 0.05", "Sb 0.05"], "one_electron_levels_in_the_gap_eV": {"HSE06": ["0.24: up, filled", "1.47: up, empty", "1.26: down, empty", "1.50: down, empty"], "r²SCAN+rVV10 with spin–orbit coupling": ["0.09: filled", "0.73: empty", "0.91 (×2): empty"]}, "nearest_atoms": ["Sb 0.24 -1.92 0.80", "Sb 1.79 0.75 0.79", "Sb -2.15 1.24 1.01", "Sb -1.85 -3.18 -0.83", "Sb 1.82 3.19 -0.84", "Sb 4.03 -0.09 -0.78", "Sb 2.09 -3.45 -0.75", "Sb -4.08 0.08 -0.70", "Sb -2.11 3.49 -0.69"]}, {"charge": -1, "method": "HSE06", "net_spin_μB": 2, "structure": "A site of Sb is empty, and around it Sb–Sb is 3.81 Å, against 4.08 Å in the perfect sheet. The sheet bends by 0.1 Å across the cell.", "largest_moments_μB": ["Sb 0.49", "Sb 0.49", "Sb 0.49"], "one_electron_levels_in_the_gap_eV": {"HSE06": ["0.73 (×2): up, filled", "0.38: down, filled", "1.74 (×2): down, empty"], "r²SCAN+rVV10 with spin–orbit coupling": ["0.59 (×2): filled", "1.09 (×2): empty"]}, "charge_correction_eV": 0.62, "nearest_atoms": ["Sb 1.90 1.10 0.73", "Sb -1.90 1.10 0.74", "Sb 0.00 -2.20 0.74", "Sb -3.98 0.02 -0.86", "Sb 3.98 0.02 -0.86", "Sb -1.97 -3.46 -0.86", "Sb 2.00 3.44 -0.86", "Sb 1.98 -3.46 -0.86", "Sb -2.00 3.44 -0.86"], "next_states_found": [{"higher_by_eV": {"HSE06": 0.01}, "net_spin_μB": 0, "structure": "A site of Sb is empty, and around it Sb–Sb is 2.98, 3.93 and 3.97 Å, against 4.08 Å in the perfect sheet. Of the host's atoms, these have drawn together: Sb–Sb from 4.08 to 2.98 Å. The sheet bends by 0.3 Å across the cell."}, {"higher_by_eV": {"HSE06": 0.03}, "net_spin_μB": 0, "structure": "A site of Sb is empty, and around it Sb–Sb is 3.16 (×2) and 4.10 Å, against 4.08 Å in the perfect sheet. Of the host's atoms, these have drawn together: Sb–Sb from 4.08 to 3.16 Å (×2). The sheet bends by 0.2 Å across the cell."}]}], "lowest_neutral_shapes_of_the_search": [{"method": "r²SCAN+rVV10, roughly, in the small cell", "above_the_lowest_eV": 0.0, "net_spin_μB": 1, "structure": "A site of Sb is empty, and around it Sb–Sb is 3.16, 3.76 and 3.89 Å, against 4.07 Å in the perfect sheet. Of the host's atoms, these have drawn together: Sb–Sb from 4.07 to 3.16 Å."}, {"method": "r²SCAN+rVV10, roughly, in the small cell", "above_the_lowest_eV": 0.0, "net_spin_μB": 1, "structure": "A site of Sb is empty, and around it Sb–Sb is 3.35, 3.49 and 3.90 Å, against 4.07 Å in the perfect sheet."}, {"method": "r²SCAN+rVV10, roughly, in the small cell", "above_the_lowest_eV": 0.33, "net_spin_μB": 3, "structure": "A site of Sb is empty, and around it Sb–Sb is 3.79 (×2) and 4.19 Å, against 4.07 Å in the perfect sheet. The sheet bends by 0.2 Å across the cell."}], "run_times": ["r²SCAN+rVV10 single point in our DFT code (24 atoms): 11 s on 4 vCPUs (AMD EPYC).", "r²SCAN+rVV10 rough relaxations of the search, up to eight in turn, in our DFT code, 23 runs (23 atoms): 23 to 1,269 s each on 4 vCPUs (AMD EPYC, Intel Xeon).", "relaxations with a learned potential, and not DFT (23 atoms): 5 s on one shared H100.", "relaxations with the learned potential PET-MAD, and not DFT (23 atoms): 76 s on 16 vCPUs (AMD EPYC).", "r²SCAN+rVV10 single point in our DFT code, 5 runs (71 to 72 atoms): 26 to 58 s each on 16 vCPUs (AMD EPYC).", "r²SCAN+rVV10 relaxation in our DFT code, 15 runs (71 atoms): 71 to 652 s each on 16 vCPUs (AMD EPYC, Intel Xeon).", "HSE06 single point in our DFT code (72 atoms): 15 s on one H200.", "HSE06 relaxation in our DFT code, 10 runs (71 atoms): 12 to 34 s each on one H200.", "HSE06 search for a lower electronic state in our DFT code, 3 runs (71 atoms): 24 to 26 s each on one H200.", "r²SCAN+rVV10 search for a lower electronic state in our DFT code, 4 runs (71 atoms): 121 to 617 s each on 16 vCPUs (AMD EPYC, Intel Xeon).", "screened hybrid single point in our DFT code (72 atoms): 30 s on one H200.", "screened hybrid single point with a search for a lower electronic state in our DFT code, 3 runs (71 atoms): 38 to 88 s each on one H200.", "rev-vdW-DF2 single point in our DFT code (72 atoms): 29 s on 16 vCPUs (AMD EPYC).", "rev-vdW-DF2 relaxation with a search for a lower electronic state in our DFT code, 3 runs (71 atoms): 33 to 329 s each on 16 vCPUs (AMD EPYC, Intel Xeon).", "r²SCAN+rVV10 spin–orbit single point in our DFT code (72 atoms): 15 s on one H200.", "r²SCAN+rVV10 spin–orbit single point with a search for a lower electronic state in our DFT code, 3 runs (71 atoms): 9 to 22 s each on one H200.", "HSE06 search for a lower electronic state in our DFT code (71 atoms): 991 s on 32 vCPUs (Intel Xeon)."]}